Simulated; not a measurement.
{"formula": "BaSrSi", "space_group": "P4/nmm", "property": "Bader charges", "method": {"name": "r²SCAN, with Bader's analysis of the density", "program": "our DFT code", "known_error": "In our tests on over 100 crystals, our DFT code's and VASP's mean charges of an element differed by 0.01 e in the median, and by about 0.3 e at most, in perchlorates, where our DFT code's match a calculation with all the electrons."}, "notes": ["A Bader charge is not an oxidation state: in a salt it's usually smaller, and in an alloy it also counts how the atoms share the space.", "Our own script averages the atoms' charges, and gives any maximum of the density on a bond between two like atoms of a non-metal or metalloid to those atoms."], "caution": "The crystal's structure or ground state is in some doubt; see the notes after the results.", "structure": {"origin_choice": 2, "cell": {"a": 5.252, "c": 8.106}, "sites": [["Ba", "2c", 0.25, 0.25, 0.373], ["Sr", "2a", 0.75, 0.25, 0], ["Si", "2c", 0.25, 0.25, 0.7717]], "relaxed_in": "r²SCAN", "starting_structure": "a calculated one from the Alexandria database"}, "values": {"mean_charges_e": {"Ba": 1.15, "Sr": 1.22, "Si": -2.37}, "mean_basin_volumes_Å3": {"Ba": 35.1, "Sr": 22.3, "Si": 54.4}}, "ground_state": {"method": "r²SCAN", "program": "our DFT code", "energy_above_hull_meV_per_atom": 37, "magnetic_order": "none"}, "notes_on_the_results": {"notes": ["The remaining notes are on the crystal's structure and ground state.", "The crystal lies 37 meV per atom above another structure of this formula, one built by analogy with a form of BaCaSi, in space group Pnma.", "In r²SCAN, a gap as narrow as this crystal's is often half the real one, or less."]}, "run_times": {"this_property": ["Our DFT code, r²SCAN single point with Bader charges (6 atoms, 384 k-points): 14 s on 4 vCPUs (AMD EPYC)."]}}